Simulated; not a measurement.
{"formula": "Ra2AlCmO5", "space_group": "P2_1/m", "property": "relaxed structure and formation energy", "method": {"name": "r²SCAN", "program": "dft", "known_error": "On compounds of Pa to Cm in our tests, with or without rVV10, it missed over 50 measured formation enthalpies by 0.07 to 0.08 eV per atom and 147 volumes by 2.2% on average."}, "notes": ["DFT took every step of the relaxation. No distortion of lower symmetry was looked for, except any that an order of spins or orbitals brings, so the crystal may be unstable against one.", "The values with spin–orbit coupling rest on a further run, with no atom moved and the spins started along c. All the others leave it out. With Pa to Cm we haven't tested the coupling's effect on the formation energy against measurement, and it can differ much between functionals and between programs.", "The hull is built from a list of measured and predicted phases of these elements, in the same method. Most of those were relaxed by a learned potential and then loosely by DFT, which in a few left the potential's cell as it was.", "In our tests the cohesive energies of Th to Cm missed by up to 1 eV per atom.", "The density takes Cm's mass number as 247.", "A label such as Ra1 counts that element's sites, in the structure's order.", "Nearly all the compounds of Cm and Ra from which the hull is built are copies of like elements' compounds, so a missing competing phase is likelier than usual.", "Radium and curium have no stable isotopes, so this crystal is radioactive.", "The gap in r²SCAN is typically 20 to 30% too narrow, by our tests.", "With spin–orbit coupling a gap in r²SCAN is usually too narrow, so it needn't be nearer the real one than the gap without.", "r²SCAN can choose the wrong magnetic order, or give one to a crystal that really has none."], "values": {"formation_energy_eV_per_atom": -3.151, "energy_above_hull_meV_per_atom": 0, "cohesive_energy_eV_per_atom": 5.87, "band_gap_eV": 2.65, "gap_is_direct": true, "least_direct_gap_eV": 2.65, "density_g_per_cm3": 8.56, "volume_Å3_per_atom": 17.37, "magnetic_order": "antiferromagnetic", "kind_of_order_is_decided_in_this_method": true, "net_moment_μB_per_formula_unit": 0.0, "formation_energy_with_spin_orbit_eV_per_atom": -3.145, "band_gap_with_spin_orbit_eV": 2.25, "dimensions_of_bonding": 3, "is_polar": false, "nearest_neighbours_Å": {"Al–O": 1.77, "Cm–O": 2.27, "Ra–O": 2.74}, "neighbours": {"Ra1": "9 O at 2.77 to 3.17 Å", "Ra2": "10 O at 2.74 to 3.32 Å and 1 Al at 3.33 Å", "Al": "4 O (2 at 1.77 and 2 at 1.78 Å) [AlO₄ tetrahedron, angles 106 to 118°]", "Cm": "6 O at 2.27 to 2.48 Å [CmO₆ octahedron, angles 82 to 100°]", "O1": "2 Cm at 2.27 Å (180° apart) and 4 Ra (2 at 2.92 and 2 at 2.94 Å)", "O2": "1 Al at 1.77 Å, 1 Cm at 2.41 Å and 4 Ra (1 at 2.77, 2 at 3.13 and 1 at 3.32 Å)", "O3": "1 Al at 1.77 Å, 1 Cm at 2.48 Å and 3 Ra (1 at 2.74 and 2 at 3.17 Å)", "O4": "1 Al at 1.78 Å, 1 Cm at 2.35 Å and 4 Ra at 3.03 to 3.08 Å"}, "shortest_distances_of_other_pairs_Å": {"Ra–Cm": 3.66, "Al–Cm": 3.77, "Ra–Ra": 3.84}, "lowest_mixture_of_other_formulas": [{"formula": "Ra6Al4Cm2O15", "space_group": "P2/c", "share_of_atoms": 0.75, "formation_energy_eV_per_atom": -3.161, "structure_is_by_analogy": true}, {"formula": "RaCm2O4", "space_group": "Pnma", "share_of_atoms": 0.194, "formation_energy_eV_per_atom": -3.251, "structure_is_by_analogy": true}, {"formula": "RaO", "space_group": "Fm-3m", "share_of_atoms": 0.056, "formation_energy_eV_per_atom": -2.527, "structure_is_by_analogy": true}], "energy_above_that_mixture_meV_per_atom": -8}, "structure": {"cell": {"a": 7.445, "b": 6.223, "c": 7.625, "beta": 117.72}, "sites": [["Ra", "2e", 0.1652, 0.25, 0.3655], ["Ra", "2e", 0.6257, 0.25, 0.8836], ["Al", "2e", 0.6669, 0.25, 0.3375], ["Cm", "2e", 0.1065, 0.25, 0.8527], ["O", "2a", 0, 0, 0], ["O", "2e", 0.4027, 0.25, 0.1733], ["O", "2e", 0.7457, 0.25, 0.5946], ["O", "4f", 0.2349, 0.5185, 0.7254]], "relaxed_in": "r²SCAN", "before_relaxation": {"source": "a guess, made by putting other elements into another crystal's structure, with its cell estimated from like compounds, by learned potentials and a fit to DFT's volumes", "space_group": "P2_1", "cell": {"a": 7.535, "b": 6.257, "c": 7.674, "beta": 117.44}, "sites": [["Ra", "2a", 0.1359, 0, 0.396], ["Ra", "2a", 0.3078, 0.504, 0.1435], ["Al", "2a", 0.1683, 0.9868, 0.8365], ["Cm", "2a", 0.4019, 0.4986, 0.664], ["O", "2a", 0.0932, 0.5201, 0.3443], ["O", "2a", 0.2246, 0.0119, 0.0904], ["O", "2a", 0.2351, 0.7227, 0.7929], ["O", "2a", 0.3051, 0.1842, 0.7747], ["O", "2a", 0.4994, 0.7618, 0.5118]]}}, "notes_on_the_results": {"notes": ["The crystal's relaxation began in space group P2_1 with 18 atoms in the primitive cell, and ended within 0.03 Å of the higher symmetry of space group P2_1/m.", "Through its 9 O, Ra1 shares faces with 3 Ra and 3 Cm, edges with 3 Ra, 3 Al and 1 Cm, and corners with 9 Ra and 1 Al. Through its 10 O, Ra2 shares faces with 5 Ra, 1 Al and 4 Cm, edges with 1 Ra and 2 Al, and corners with 9 Ra and 1 Al. Through its 4 O, Al shares a face with 1 Ra, edges with 5 Ra, and corners with 2 Ra and 4 Cm. Through its 6 O, Cm shares faces with 7 Ra, an edge with 1 Ra, and corners with 4 Al and 2 Cm (Cm–O–Cm 180°).", "The formation energy is relative to bcc Ra, fcc Al, antiferromagnetic distorted double hcp Cm and O₂ molecules.", "No other structure of this formula was found to lie lower.", "The band gap is direct, at Γ."]}, "run_times": {"relaxation_and_ground_state": ["r²SCAN single point, 6 runs (18 atoms, 36 k-points, spin-polarised): from 95 s (light settings) to 2.2 min on 4 vCPUs (Intel Xeon), summing to 11 min.", "r²SCAN single point, 10 runs (spin-polarised): from 14 s to 78 s (both of those: 36 atoms, 18 k-points, light settings) on 16 vCPUs, summing to 7.0 min.", "r²SCAN relaxation, 6 runs (spin-polarised): from 2.3 min (18 atoms, 36 k-points, 11 steps) to 8.1 min (36 atoms, 18 k-points, 11 steps) on 16 vCPUs, summing to 22 min.", "r²SCAN single point with band energies, 3 runs (18 atoms, spin-polarised): from 49 s (24 k-points, bands at 13 k-points) to 65 s (120 k-points, bands at 5 k-points) on 16 vCPUs, summing to 2.9 min.", "r²SCAN+SOC single point with band energies, 2 runs (18 atoms, 24 k-points): 67 s (bands at 13 k-points) and 21 min (with a search for the band edges over many further k-points) on 16 vCPUs.", "Together these used 15 vCPU-hours."]}}